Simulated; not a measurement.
{"formula": "K2MnZr2Te6", "space_group": "C2/m", "property": "electric field gradients and quadrupole couplings", "method": {"name": "r²SCAN+rVV10", "program": "dft", "known_error": "In our tests on 74 crystals, none a known magnet or with a U, 83 quadrupole couplings lay typically 10% from the measured ones, but small ones can be far off, and in four salts with nearly degenerate d orbitals Fe's Mössbauer splittings were mostly 1.6 to 3 times too large."}, "notes": ["The gradients are for atoms at rest. Vzz is the tensor's principal value of largest size. A coupling is the size of eQVzz/h, for the isotope's tabulated quadrupole moment Q (Stone, IAEA, INDC(NDS)-0833, 2021). A site's number counts its element's sites in the structure's order.", "Spin–orbit coupling is left out, which can move the gradients at and beside Te. In our tests it moved some heavy elements' by next to nothing, and Bi's in Bi₂Se₃ by over half.", "The gradients are those of the magnetic state, whose order, uneven filling of the orbitals or slight distortion can give a site a gradient or an asymmetry that the structure's symmetry forbids. Where it makes a site's atoms differ, the largest is given. An NQR line leaves out the hyperfine field of that order, which would split it.", "The remaining notes are on the crystal's structure and ground state.", "Without a U, the gap in r²SCAN+rVV10 of a compound with moments on an open d shell can be several times too narrow.", "With spin–orbit coupling a gap in r²SCAN+rVV10 is usually too narrow, so it needn't be nearer the real one than the gap without.", "r²SCAN+rVV10 can choose the wrong magnetic order, or give one to a crystal that really has none."], "caution": "Some of these results are doubtful; see the notes after them.", "values": {"sites": {"K": {"Vzz_1e21_V_per_m2": -1.14, "asymmetry": 0.11, "isotope": "39K", "quadrupole_coupling_size_MHz": 1.66, "highest_NQR_line_MHz": 0.831}, "Mn": {"Vzz_1e21_V_per_m2": -0.58, "asymmetry": 0.11, "Vzz_axis": "at 53° to its shortest bond (to Te)", "isotope": "55Mn", "quadrupole_coupling_size_MHz": 4.61, "highest_NQR_line_MHz": 1.38}, "Zr": {"Vzz_1e21_V_per_m2": -1.78, "asymmetry": 0.18, "isotope": "91Zr", "quadrupole_coupling_size_MHz": 7.56, "highest_NQR_line_MHz": 2.25}, "Te1": {"Vzz_1e21_V_per_m2": 3.46, "asymmetry": 0.73}, "Te2": {"Vzz_1e21_V_per_m2": 2.88, "asymmetry": 0.9}}}, "structure": {"cell": {"a": 7.206, "b": 12.488, "c": 8.61, "beta": 106.3}, "sites": [["K", "4g", 0, 0.1664, 0], ["Mn", "2c", 0, 0, 0.5], ["Zr", "4h", 0, 0.332, 0.5], ["Te", "4i", 0.2706, 0, 0.2998], ["Te", "8j", 0.2351, 0.165, 0.7005]], "relaxed_in": "r²SCAN+rVV10", "starting_structure": "a calculated one from the Alexandria database"}, "ground_state": {"method": "r²SCAN+rVV10", "program": "dft", "energy_above_hull_meV_per_atom": 26, "magnetic_order": "antiferromagnetic"}, "notes_on_the_results": {"notes": ["By Löwdin's projections, Mn's d orbitals hold 5.38 electrons, and dxy + dx²−y² − (dxz + dyz)/2 − dz² is +0.01, with z along the axis of Vzz. These counts move charge from anions to cations, so they compare only between sites with like neighbours, and to about 0.03 electron. A positive imbalance makes Vzz more positive, but uneven p orbitals, which aren't counted, often outweigh it.", "Where the asymmetry is near 1, Vzz's sign and axis say little.", "The remaining notes are on the crystal's structure and ground state.", "The ground state's band edges weren't searched for again with spin–orbit coupling, so its gap with that may be too wide."]}, "run_times": {"this_property": ["r²SCAN+rVV10 single point with electric field gradients (22 atoms, 72 k-points, spin-polarised): 96 s on 16 vCPUs (Intel Xeon).", "r²SCAN+rVV10 single point (22 atoms, 72 k-points, spin-polarised): 2.5 min on 16 vCPUs (Intel Xeon).", "Together these used 66 vCPU-minutes."]}}